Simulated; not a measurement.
{"formula": "ScZrAs2", "space_group": "R-3m", "property": "optical response and colour of a metal", "method": {"name": "r²SCAN", "program": "dft", "known_error": "In our tests on 21 metals, its reflectance near 633 nm missed the measured one by 4 percentage points in the median, but by 19 to 28 in copper, TiN and AuAl₂, and in an earlier test by 38 in VN."}, "notes": ["The spectrum is that of independent particles, without local fields or spin–orbit coupling. The free electrons' damping isn't calculated, but taken as 0.1 eV. The transitions between bands are smeared by 0.1 eV, and their lifetimes, which would smooth peaks and dips, are left out.", "A reflectance is a flat surface's at normal incidence, and the colour is that of its mirror reflection in daylight. They and ε are means over polarisations. The film is free-standing and has that mean ε, and the sunlight is AM1.5G. The sphere is far smaller than the wavelength, and a value for a range is a mean over photon energy. The dip is the lowest clear local minimum from 390 to 750 nm, and its place is only rough.", "The lowest plasmon is taken as the first energy at which ε₁ rises through zero with an ε₂ under 2, or under 5 if that zero is sharp. The strongest peak of energy loss can lie far higher. Over 8 eV ε₁ often grazes zero, so the plasmon can be many eV wide, and another zero could have counted. Its energy hasn't been tested against measurement."], "values": {"unscreened_plasma_energy_of_free_electrons_eV": 4.86, "least_unscreened_plasma_energy_over_polarisations_eV": 4.57, "polarisation_of_plasmon_and_onset": "none, as they are those of the mean ε", "lowest_plasmon_eV": 18.01, "interband_onset_eV": null, "reflectance_percent": {"450 nm": 39, "550 nm": 38, "633 nm": 35, "650 nm": 34}, "permittivity_at_633_nm": {"ε1": 7.0, "ε2": 9.2}, "dip_in_reflectance": {"wavelength_nm": 750, "reflectance_percent": 33}, "interband_ε2": {"0.5 eV": 7.9, "0.75 eV": 10, "1 eV": 8.1, "1.25 eV": 7.6, "1.5 eV": 7.7, "2 eV": 9.1, "3 eV": 11, "5 eV": 11}, "colour_CIELAB": {"L*": 68, "a*": -3, "b*": -3, "C*": 4}, "sunlight_absorbed_by_an_opaque_piece_percent": 54, "daylight_through_a_10_nm_film_percent": 37, "width_of_hyperbolic_range_eV": 0.0, "absorption_of_a_small_sphere_in_water_um2_per_um3": {"400 to 700 nm": 13, "700 to 1350 nm": 12}, "mean_interband_ε2_from_800_to_2500_nm": 8.5}, "structure": {"cell": {"a": 3.851, "c": 19.003}, "sites": [["Sc", "3a", 0, 0, 0], ["Zr", "3b", 0, 0, 0.5], ["As", "6c", 0, 0, 0.2507]], "relaxed_in": "r²SCAN", "starting_structure": "a calculated one from the Alexandria database"}, "ground_state": {"method": "r²SCAN", "program": "dft", "energy_above_hull_meV_per_atom": 14, "magnetic_order": "none"}, "notes_on_the_results": {"notes": ["The free electrons' plasma energy is 4.86 eV (5.0 across c and 4.6 along c). The mean ε₁ first rises through zero at 1.34 eV, but with an ε₂ of 8.6 that is too damped to count as a plasmon. The lowest zero that is sharp, or has little loss, is the plasmon at 18.01 eV.", "Up to 8 eV, the mean ε₂ of the transitions between bands has local peaks of 13 at 2.5 eV and 7.0 at 7.6 eV. It is already over 1 at 0.3 eV, the lowest energy that is looked at, so no onset is given. A clear window, in which it stays under 1 just above the plasmon, is looked for only where the plasmon lies under 5 eV.", "Between 0.5 and 5 eV, a small sphere of it in water absorbs with its most prominent peak at 1.26 eV, where its cross-section for each volume is 15 μm² per μm³ and ε is −2.0 + 8.3i for the polarisation that absorbs most. By 5 eV that cross-section has risen further, to 45. The sphere's plasmon needs ε₁ near −3.5 and a small ε₂.", "From 7.05 eV to 7.20 eV, ε₁ is negative for one polarisation and positive for another, and that is the widest of several such stretches. But to count as hyperbolic it has to be larger in size than ε₂ in both, and no such range is 0.05 eV wide. Within that stretch it comes nearest at 7.12 eV, where ε is −0.40 + 5.4i across c and 0.21 + 6.0i along c."]}, "run_times": {"this_property": ["r²SCAN single point with independent-particle optics (4 atoms, 864 k-points, 63 bands, k·p interpolation between the k-points): 47 s on 4 vCPUs (AMD EPYC)."]}}